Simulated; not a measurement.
{"formula": "YCuTe2", "space_group": "P3m1", "property": "self-trapping of a carrier as a small polaron", "of": {"carrier": "hole"}, "method": {"name": "r²SCAN+rVV10 supercell at one k-point, searched from several distortions in PBEsol, with the carrier's self-interaction avoided by taking its energy from an orbital of the distorted, neutral cell and its forces from a run with a twentieth of it", "program": "VASP 6.6.1, with our DFT code for the permittivities", "known_error": "In 34 cases in oxides and halides, of which only three were free holes, it agreed with measurement on whether a carrier traps itself."}, "notes": ["A starting distortion around a single atom was calculated for Te and Cu, and for no other element.", "The values leave out spin–orbit coupling.", "The remaining notes are on the crystal's structure and ground state.", "r²SCAN+rVV10 puts Cu's and Ag's filled d levels too high, so such a compound's gap is typically 0.6 to 1.1 eV too narrow, and can close.", "With spin–orbit coupling a gap in r²SCAN+rVV10 is usually too narrow, so it needn't be nearer the real one than the gap without."], "caution": "The crystal's structure or ground state is in some doubt; see the notes after the results.", "structure": {"cell": {"a": 4.323, "c": 6.856}, "sites": [["Y", "1a", 0, 0, 0], ["Cu", "1b", "1/3", "2/3", 0.3732], ["Te", "1b", "1/3", "2/3", 0.7523], ["Te", "1c", "2/3", "1/3", 0.2771]], "relaxed_in": "r²SCAN+rVV10", "starting_structure": "a calculated one from the Open Quantum Materials Database"}, "values": {"trapping_energy_eV": 0.0}, "ground_state": {"method": "r²SCAN+rVV10", "program": "our DFT code", "energy_above_hull_meV_per_atom": 29, "magnetic_order": "none"}, "notes_on_the_results": {"notes": ["The supercell has 48 atoms, and its images lie 11.0 Å apart. In that cell, at one mean-value k-point, away from Γ, VASP relaxed five starting distortions with PBEsol, in which none bound the hole, and then the likeliest of them with r²SCAN+rVV10. In r²SCAN+rVV10, at that k-point, the undistorted cell's highest filled orbital is 57% on Te, 35% on Cu and 8% on Y, counting only what lies within spheres about the atoms.", "No self-trapped hole was found. From the likeliest starting structure it spread too far to count as localised in both functionals, even when the forces that it exerts on the atoms were artificially increased. So the trapping energy is given as 0. A large polaron, wider than the cell, isn't ruled out.", "The remaining notes are on the crystal's structure and ground state.", "Another structure of this formula, one from the Materials Project in space group P2/m, lies 7 meV per atom below the crystal."]}, "run_times": {"this_property": ["Our DFT code, r²SCAN single point, 2 runs (4 atoms): 6 s (108 k-points) and 9 s (450 k-points) on 4 vCPUs (AMD EPYC).", "Our DFT code, r²SCAN single point with band energies, 3 runs (4 atoms, 243 k-points): from 10 s (bands at 12 k-points) to 15 s (bands at 142 k-points) on 4 vCPUs (AMD EPYC), summing to 36 s.", "Our DFT code, r²SCAN DFPT Γ-point phonons, permittivity and Born charges with their ground state (4 atoms, 196 k-points, 700-point k-mesh for the density and further k-points of its own for the field's response): 81 s on 4 vCPUs (AMD EPYC)."]}}